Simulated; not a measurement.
{"formula": "PbSe", "space_group": "Fm-3m", "property": "a dopant's or impurity's charge states, levels and formation energy", "of": {"defect": "In on Pb's site"}, "series": ["Guests on Pb's site in PbSe (Fm-3m)", "In on Pb's site in different crystals"], "results": {"r²SCAN+rVV10": {"method": {"name": "r²SCAN+rVV10 supercell at one k-point, searched from several starting structures in PBEsol, corrected for its size, and set against HSE06's band edges, with the energies of the states that are stable or nearly so from a larger supercell of 128 atoms at four k-points", "program": "VASP 6.6.1 for the supercells and the alignment of the band edges, and our DFT code for the host's permittivities, gap in HSE06 and competing phases, with our own scripts for the search, the relaxations and the size correction", "known_error": "As it's run here, 23 levels of single acceptors were 0.20 eV from measured ones on average, or 48% of their mean depth, and mostly too deep. It gave no value for 1 more, which may be the harder ones. For impurities of all sorts it missed our pass mark in Ge, since it lacked over a fifth of the levels and it often mistook the change from one guest to another: 29 levels were 24% of the gap off on average, and mostly too high. The tests of the method as it's run here weren't blind: the calculation, and our rules for which values count, were refined after results on those cases had been seen, though nothing was fitted to them. With earlier builds and no larger supercell, a blind test missed our pass mark on 15 acceptors, whose depths were 0.20 eV from measured ones on average (75% of the mean depth), and mostly too large. Formation energies were checked only for 8 interstitial 3d metals in Si, and were 0.43 eV (16%) from measured ones on average, and mostly too low.", "formation_energies": "They are VASP's, all lowered by 0.01 eV, which is our DFT code's difference from it on single points at a charge of +1, each with its own elements. That is because VASP's PAW files here are lighter."}, "values": {"host_band_gap_in_HSE06_eV": 0.72, "stable_charges": [1, -1], "transition_levels": [{"charges": "+1/-1", "above_valence_band_eV": 0.57, "below_conduction_band_eV": 0.15}], "formation_energy_with_fermi_level_at_valence_band_top_eV": {"+1": -0.1, "-1": 1.05}, "formation_energy_with_fermi_level_in_mid_gap_eV": 0.26, "growth_for_these_energies": {"favours_the_defect": "most", "chemical_potentials_from_elements_at_0_K_eV": {"In": 0.0, "Pb": -0.03}, "in_equilibrium_with": ["solid InSe from the Materials Project"]}}, "bader_charges": {"method": "Bader's partition of r²SCAN+rVV10's density in our DFT code, on VASP's structures and spins, in units of e. They are usually much smaller than formal charges.", "by_the_cell's_charge": {"+1": {"guest": 1.22, "atom_that_it_replaces": 0.96, "nearest_neighbours": [{"element": "Se", "count": 6, "mean_charge": -0.93, "in_the_perfect_crystal": -0.96}]}, "−1": {"guest": 0.61, "atom_that_it_replaces": 0.96, "nearest_neighbours": [{"element": "Se", "count": 6, "mean_charge": -0.96, "in_the_perfect_crystal": -0.96}]}}}, "second_code": {"method": "Our DFT code repeated the stable states in r²SCAN+rVV10 as single points on VASP's structures and spins, with its own PAW files and its own energies of the elements. It then searched each for a lower electronic state, with the spin free and the atoms held. The structures, the band edges, any change in a larger supercell and any hydrogen-like estimate are taken from the first calculation, so those aren't checked.", "levels_above_valence_band": {"(+1/−1)": {"VASP_eV": 0.57, "dft_eV": 0.57, "difference_as_percent_of_the_gap": 0.0}}, "formation_energy_from_the_elements_in_mid_gap": {"VASP_eV": 0.3, "dft_eV": 0.29, "difference_as_percent": -4.3}, "search_by_charge": {"+1": "It found no state more than 0.05 eV lower.", "−1": "It found no state more than 0.05 eV lower."}}}, "HSE06": {"method": {"name": "HSE06 supercell at one k-point, with the atoms relaxed from where r²SCAN+rVV10 left them after a search in PBEsol, and corrected for its size, with r²SCAN+rVV10's changes of energy in a larger supercell of 128 atoms at four k-points", "program": "Our DFT code, after the semilocal runs in VASP 6.6.1, with our own scripts for the search, the relaxations and the size correction", "known_error": "As it's run here, 22 levels of single acceptors were 0.12 eV from measured ones on average, or 29% of their mean depth. It gave no value for 2 more, which may be the harder ones. For impurities of all sorts it missed our pass mark in Ge, since it lacked over a fifth of the levels and it often mistook the change from one guest to another: 30 levels were 24% of the gap off on average, and mostly too high. The tests of the method as it's run here weren't blind: the calculation, and our rules for which values count, were refined after results on those cases had been seen, though nothing was fitted to them."}, "values": {"host_band_gap_eV": 0.72, "stable_charges": [1, -1], "transition_levels": [{"charges": "+1/-1", "above_valence_band_eV": 0.56, "below_conduction_band_eV": 0.16}]}}, "DD-RSH-CAM": {"method": {"name": "DD-RSH-CAM supercell at one k-point, with the atoms relaxed from where r²SCAN+rVV10 left them after a search in PBEsol, and corrected for its size, with r²SCAN+rVV10's changes of energy in a larger supercell of 128 atoms at four k-points", "program": "Our DFT code, after the semilocal runs in VASP 6.6.1, with our own scripts for the search, the relaxations and the size correction", "known_error": "As it's run here, 20 levels of single acceptors were 0.53 eV from measured ones on average, or 122% of their mean depth, and mostly too deep. We count that as a miss. It gave no value for 4 more, which may be the harder ones. For impurities of all sorts it missed our pass mark in Ge, since it lacked over a fifth of the levels and it often mistook the change from one guest to another: 30 levels were 23% of the gap off on average, and mostly too high. The tests of the method as it's run here weren't blind: the calculation, and our rules for which values count, were refined after results on those cases had been seen, though nothing was fitted to them."}, "values": {"host_band_gap_eV": 0.54, "stable_charges": [1, -1], "further_charges_may_be_stable": true, "transition_levels": [{"charges": "+1/-1", "above_valence_band_eV": 0.46, "below_conduction_band_eV": 0.08}]}}}, "agreement": "The functionals r²SCAN+rVV10, HSE06 and DD-RSH-CAM agree that this defect can turn positive (a donor level) or negative (an acceptor level), and that it is stable at a charge of +1 and −1. A level counts here however deep it is, and needn't dope the crystal. Further charges may be stable in DD-RSH-CAM. The one level that can be compared is (+1/−1): r²SCAN+rVV10, HSE06 and DD-RSH-CAM put it 79%, 78% and 85% of the way up their gaps, and differ by 7% of the gap. These results aren't independent: the hybrids start from r²SCAN+rVV10's structures and spins, or from each other's, and try no other charge, and r²SCAN+rVV10 takes HSE06's band edges.", "formation_energy_from_the_elements_in_mid_gap": {"about": "The guest comes from its element at 0 K, and any atom that it replaces returns to its own, so no compound limits their chemical potentials. The Fermi level is in the middle of HSE06's gap, and each method has its own lowest charge there. The elements have r²SCAN's structures and magnetic orders in each method, but for weak moments and moves worth under 0.05 eV, and any change that r²SCAN found in a larger supercell is added in each. Unless it's noted otherwise, the r²SCAN and rev-vdW-DF2 values are VASP's, shifted by our DFT code's difference from it on single points in r²SCAN. The HSE06 value comes from the same code and supercells as its levels, with no dispersion forces. The rev-vdW-DF2 value comes from single points in VASP on r²SCAN's structures and spins, at each charge within 0.5 eV of the lowest in r²SCAN. HSE06's and rev-vdW-DF2's formation energies haven't been checked against measurements.", "r²SCAN+rVV10": {"program": "VASP, shifted towards our DFT code", "charge": 1, "energy_eV": 0.29}, "HSE06": {"program": "our DFT code", "charge": 1, "energy_eV": 0.26, "by_charge_with_fermi_level_at_valence_band_top_eV": {"+1": -0.1, "−1": 1.02}}, "rev-vdW-DF2": {"program": "VASP, shifted towards our DFT code", "charge": 1, "energy_eV": 0.38}, "agreement": {"on_the_sign": "they agree", "spread_eV": 0.12, "spread_as_percent_of_the_mean_size": 39}}, "explaining_quantities": {"about": "These are for the first supercell, and the charges that came out stable, except those whose energy is only an estimate. Each functional relaxes from the last one's structure, and stops once it's predicted to gain under 8 meV more (16 in r²SCAN, after its first step), so distances may be a few hundredths of an Å off its own minimum, or still the last one's. One k-point can split bonds that should be equal, by as much as 6% for a soft centre in a narrow gap, and so a splitting of that size doesn't show a real distortion. A guest's move off its site may be false too. Orbitals are Kohn–Sham ones at the supercell's one k-point, which misses the band edges, and count from that functional's own valence-band top with no correction for the cell's charge, so they aren't transition levels. The nearest atoms needn't all be bonded.", "host_band_edges_on_r²SCAN+rVV10's_structure_with_the_mean_potentials_aligned": {"r²SCAN+rVV10": {"valence_band_top_eV": 0.0, "conduction_band_bottom_eV": 0.57}, "HSE06": {"valence_band_top_eV": -0.12, "conduction_band_bottom_eV": 0.6}}, "host_static_permittivity_in_r²SCAN_principal_values": [215.4, 215.4, 215.4], "r²SCAN+rVV10": {"moments_and_shares": "within VASP's atomic spheres", "nearest_atoms_of_the_replaced_atom_Å": {"Se": [3.07, 3.07, 3.07, 3.07, 3.07, 3.07]}, "by_charge": {"+1": {"no_atom_moved_in_this_functional": true, "nearest_atoms_Å": {"Se": [2.8, 2.84, 2.84, 2.84, 2.9, 2.9]}, "guest_off_its_site_Å": 0.01, "largest_move_of_a_host_atom_Å": 0.27, "the_cell's_moment_μB": 0, "highest_filled_orbital": {"eV": -0.4, "percent_on_the_guest": 0}, "lowest_empty_orbital": {"eV": 0.77, "percent_on_the_guest": 32}}, "-1": {"no_atom_moved_in_this_functional": true, "nearest_atoms_Å": {"Se": [3.13, 3.14, 3.14, 3.14, 3.14, 3.15]}, "guest_off_its_site_Å": 0.01, "largest_move_of_a_host_atom_Å": 0.07, "the_cell's_moment_μB": 0, "highest_filled_orbital": {"eV": 0.25, "percent_on_the_guest": 31}, "lowest_empty_orbital": {"eV": 0.93, "percent_on_the_guest": 0}}}}, "HSE06": {"moments_and_shares": "Hirshfeld's and Voronoi's, in our DFT code", "nearest_atoms_of_the_replaced_atom_Å": {"Se": [3.07, 3.07, 3.07, 3.07, 3.07, 3.07]}, "by_charge": {"+1": {"nearest_atoms_Å": {"Se": [2.76, 2.8, 2.8, 2.81, 2.87, 2.87]}, "guest_off_its_site_Å": 0.02, "largest_move_of_a_host_atom_Å": 0.3, "the_cell's_moment_μB": 0, "highest_filled_orbital": {"eV": -0.45, "percent_on_the_guest": 0}, "lowest_empty_orbital": {"eV": 1.08, "percent_on_the_guest": 9}}, "-1": {"no_atom_moved_in_this_functional": true, "nearest_atoms_Å": {"Se": [3.13, 3.14, 3.14, 3.14, 3.14, 3.15]}, "guest_off_its_site_Å": 0.01, "largest_move_of_a_host_atom_Å": 0.07, "the_cell's_moment_μB": 0, "highest_filled_orbital": {"eV": 0.2, "percent_on_the_guest": 24}, "lowest_empty_orbital": {"eV": 1.1, "percent_on_the_guest": 1}}}}, "DD-RSH-CAM": {"moments_and_shares": "Hirshfeld's and Voronoi's, in our DFT code", "nearest_atoms_of_the_replaced_atom_Å": {"Se": [3.07, 3.07, 3.07, 3.07, 3.07, 3.07]}, "by_charge": {"+1": {"nearest_atoms_Å": {"Se": [2.78, 2.81, 2.82, 2.82, 2.88, 2.88]}, "guest_off_its_site_Å": 0.02, "largest_move_of_a_host_atom_Å": 0.29, "the_cell's_moment_μB": 0, "highest_filled_orbital": {"eV": -0.47, "percent_on_the_guest": 0}, "lowest_empty_orbital": {"eV": 0.9, "percent_on_the_guest": 10}}, "-1": {"no_atom_moved_in_this_functional": true, "nearest_atoms_Å": {"Se": [3.13, 3.14, 3.14, 3.14, 3.14, 3.15]}, "guest_off_its_site_Å": 0.01, "largest_move_of_a_host_atom_Å": 0.07, "the_cell's_moment_μB": 0, "highest_filled_orbital": {"eV": 0.14, "percent_on_the_guest": 24}, "lowest_empty_orbital": {"eV": 0.92, "percent_on_the_guest": 1}}}}}, "structure": {"host": {"relaxed_in": "r²SCAN+rVV10", "relaxed_by": "our DFT code", "cell": {"a": 6.141}, "sites": [["Pb", "4a", 0, 0, 0], ["Se", "4b", 0.5, 0.5, 0.5]], "starting_structure": "a measured one from the Crystallography Open Database"}, "defect_in_r²SCAN+rVV10": {"supercell_vectors_Å": [[9.211, 0.0, -9.211], [0.0, 9.211, -9.211], [9.211, 9.211, 0.0]], "the_16_nearest_atoms_from_the_guest_by_charge_Å": {"+1": [["Se", -0.02, 2.8, -0.02], ["Se", 2.84, -0.01, 0.0], ["Se", -0.03, -2.84, -0.03], ["Se", 0.0, -0.01, 2.84], ["Se", -2.9, -0.02, -0.05], ["Se", -0.05, -0.02, -2.9], ["Pb", 3.07, -0.01, -3.04], ["Pb", -3.04, -0.01, 3.07], ["Pb", -3.05, 3.08, -0.02], ["Pb", -0.01, 3.08, -3.05], ["Pb", 0.01, -3.08, 3.06], ["Pb", 3.06, -3.08, 0.01], ["Pb", 0.02, 3.09, 3.06], ["Pb", 3.06, 3.09, 0.02], ["Pb", -3.07, -3.09, -0.02], ["Pb", -0.02, -3.09, -3.08]], "-1": [["Se", -0.02, 0.0, 3.13], ["Se", 3.14, 0.0, -0.02], ["Se", -0.01, 3.14, -0.01], ["Se", 0.0, -3.14, 0.0], ["Se", -3.14, 0.0, 0.0], ["Se", 0.01, -0.01, -3.15], ["Pb", -3.04, 0.0, -3.05], ["Pb", 3.05, 0.0, 3.04], ["Pb", 3.05, 3.05, -0.01], ["Pb", -3.05, -3.05, 0.01], ["Pb", 0.01, -3.06, -3.05], ["Pb", -0.01, 3.05, 3.05], ["Pb", 3.06, -3.05, 0.0], ["Pb", 0.01, 3.05, -3.06], ["Pb", -3.06, 3.05, 0.0], ["Pb", 0.0, -3.05, 3.06]]}}}, "notes": {"on all the methods": ["Charges from +1 to −1 were calculated, in a supercell of 54 atoms whose images lie 13.0 Å apart. There, at one mean-value k-point, away from Γ, VASP relaxed 39 defect structures with PBEsol, and then, with r²SCAN+rVV10, the best at each charge that the defect held. A relaxation stops, often at its first step in the second functional, once it is predicted to gain under 4 meV more in the first or 8 meV in the second (16 after its first step), and that gain is counted. One that runs out of steps may have up to 50 meV left. The size correction (after Kumagai and Oba) uses a static permittivity of over 200. Of the structures in PBEsol, 28 began from random distortions, at charges of +1, 0 and −1. Where PBEsol left other forms near the best there, the lowest few were relaxed in r²SCAN+rVV10 too. Last, two in PBEsol began from the best structure of a nearby charge. That stage found no clearly lower state that is counted.", "Only the nearest neighbours are listed, so longer bonds may be left out.", "Every value leaves out spin–orbit coupling, which in r²SCAN+rVV10 narrows the host's gap by 0.54 eV (95%).", "The host was relaxed with its symmetry kept. On a coarser k-mesh that both codes took, VASP's gap with the supercell's PAW files differs from our DFT code's in HSE06 by +0.020 eV (+2.7%), and in DD-RSH-CAM by +0.061 eV (+11.4%). The conduction-band bottom is set by our DFT code's gap, so depths below it from VASP's cells would change by as much against VASP's own.", "DD-RSH-CAM's share of exact exchange comes from the electronic permittivity in r²SCAN, and wasn't made self-consistent. Fitted to the screening in the random-phase approximation on r²SCAN's bands, its inverse range is 1.19 Å⁻¹.", "Spin–orbit coupling closes the host's gap in r²SCAN, or nearly does, and may invert its bands, so that gap's change may understate how far the edges move.", "The search can still miss a lower structure. In 91 settled defects of a random sample, twelve further random starting structures at each charge that they held lowered the least energy at some Fermi level by over 0.1 eV in 11, in r²SCAN's first supercell. The median of those falls was 0.4 eV (17% of the gap), and the largest 1.9 eV. Counting unstable charges too, 27 of 424 states fell by over 0.1 eV. This record's values include no such further random structures.", "To scale any error here, 0.1 eV is 14% of this crystal's gap in HSE06. The tests and other runs of ours that the methods' notes cite mostly used earlier builds of the programs."], "on r²SCAN+rVV10": ["Aligned by the mean electrostatic potential, HSE06's valence-band top lies 0.12 eV below r²SCAN+rVV10's, and its conduction-band bottom 0.03 eV above r²SCAN+rVV10's, whose gap is 0.57 eV with the supercell's settings. Unless it is said below, a deep level stays put while those edges move, so its depth changes by that edge's shift.", "With r²SCAN+rVV10, VASP also relaxed the states that are stable or nearly so in a larger supercell, of 128 atoms whose images lie 17.4 Å apart, and corrected them likewise. That changed their energies by +0.07 eV at +1, +0.07 eV at 0 and −0.05 eV at −1. In that cell they and the perfect crystal were last relaxed with four k-points in place of one, which by itself changed their energies by up to 0.02 eV, except that a state with a trapped or a widely spread carrier kept one, and takes that change from a state without it. The results include those changes, while the structures are the first cell's. Any other charge takes the change of the nearest one that was repeated. Counting from the valence-band top, the first cell alone gave (+1/−1) at 0.63 eV.", "The level (+1/−1) takes more than one electron at once (negative U), and there the charge 0 lies 0.14 eV higher by a hydrogen-like estimate.", "At a charge of −1, it has 6 Se at 3.14 Å, where Pb had 6 Se at 3.07 Å. At a charge of +1, it has 6 Se at 2.80 to 2.90 Å, where Pb had 6 Se at 3.07 Å.", "With the Fermi level less than 0.10 eV above the valence-band top its energy is below zero, so it would form until it had pushed the Fermi level back.", "The chemical potentials rest on energies at 0 K in r²SCAN+rVV10, by our DFT code, of the elements, the host and any competing phases, each relaxed within its symmetry and searched for lower magnetic states in small cells. Those phases were picked from lists of known and predicted crystals by earlier calculations and learned potentials' estimates, so one may have been missed. Unmeasured cells that seem to be only the host with a little of the guest weren't counted.", "The formation energy depends only on the difference between the two chemical potentials, and other pairs may give the same."], "on HSE06": ["Our DFT code then relaxed the perfect cell and three of the defect's structures in HSE06, on the same lattice but without dispersion forces. The perfect cell's atoms hardly moved. The valence-band top is the perfect cell's highest level, moved by HSE06's step from its k-point to the true top, and the gap of 0.7 eV is HSE06's by our DFT code.", "At each structure's end our DFT code searched for a lower electronic state, with the net spin free. The atoms were held in that search, so it can miss a state that is lower only once they have moved. For the states that count it found none more than 0.03 eV lower.", "With r²SCAN+rVV10, VASP also relaxed the states that are stable or nearly so in a larger supercell, of 128 atoms whose images lie 17.4 Å apart, and corrected them likewise. That changed their energies by +0.07 eV at +1, +0.07 eV at 0 and −0.05 eV at −1. In that cell they and the perfect crystal were last relaxed with four k-points in place of one, which by itself changed their energies by up to 0.02 eV, except that a state with a trapped or a widely spread carrier kept one, and takes that change from a state without it. HSE06 wasn't run in that cell, and its energies at those charges are given the same changes. Any other charge takes the change of the nearest one that was repeated.", "As the Fermi level rises through the gap, the defect's charge goes from +1 to −1. (+1/−1) lies 0.56 eV above the valence-band top and 0.16 eV below the conduction-band bottom. It takes more than one electron at once (negative U), and there the charge 0 lies 0.10 eV higher.", "Counting from the valence-band top, the study from r²SCAN+rVV10's energies, in the same gap, has (+1/−1) at 0.57 eV.", "At a charge of −1, it has 6 Se at 3.14 Å, where Pb had 6 Se at 3.07 Å. At a charge of +1, it has 6 Se at 2.76 to 2.87 Å, where Pb had 6 Se at 3.07 Å.", "The defect's own relaxation in HSE06 gained 0.01 eV at +1, 0.00 eV at 0 and 0.00 eV at −1.", "The following capture's numbers are only for information, and aren't settled, since one of its two states isn't counted as stable. At a charge of −1 the defect can capture a hole from the valence-band top, which frees 0.46 eV. The atoms then move, by 7.0 amu^½ Å in mass-weighted distance, and give 0.39 eV to phonons, so the emission peaks at 0.07 eV. Of that relaxation, 0.10 eV is the correction for the cell's size, mostly for the ions' polarisation beyond it. The motion and its forces are only those within the cell. By the forces that set off that motion, the phonons' mean energy is 10 meV, and so the Huang–Rhys factor is 38. That makes the band 0.15 eV wide at half its height in the cold, and 0.33 eV at 300 K. The two states' parabolas cross 0.00 eV up, which is the classical barrier to capture without light. Any error in HSE06's gap passes into these energies. This capture is at the level (0/−1), 0.46 eV above the valence-band top and 0.26 eV below the conduction-band bottom. That isn't among the levels above, since the state at a charge of 0 misses being stable by 0.10 eV where it comes nearest. In that state, with one unpaired electron, it has 6 Se at 2.87 to 3.13 Å, where Pb had 6 Se at 3.07 Å."], "on DD-RSH-CAM": ["Our DFT code then relaxed the perfect cell and three of the defect's structures in DD-RSH-CAM, on the same lattice but without dispersion forces. The perfect cell's atoms hardly moved. The valence-band top is the perfect cell's highest level, moved by DD-RSH-CAM's step from its k-point to the true top, and the gap of 0.5 eV is DD-RSH-CAM's by our DFT code. DD-RSH-CAM's share of exact exchange falls from 100% at short range to 6% at long range, which is the inverse of the crystal's electronic permittivity, and is half way between at 0.4 Å.", "At each structure's end our DFT code searched for a lower electronic state, with the net spin free. The atoms were held in that search, so it can miss a state that is lower only once they have moved. For the states that count it found none more than 0.03 eV lower.", "With r²SCAN+rVV10, VASP also relaxed the states that are stable or nearly so in a larger supercell, of 128 atoms whose images lie 17.4 Å apart, and corrected them likewise. That changed their energies by +0.07 eV at +1, +0.07 eV at 0 and −0.05 eV at −1. In that cell they and the perfect crystal were last relaxed with four k-points in place of one, which by itself changed their energies by up to 0.02 eV, except that a state with a trapped or a widely spread carrier kept one, and takes that change from a state without it. DD-RSH-CAM wasn't run in that cell, and its energies at those charges are given the same changes. Any other charge takes the change of the nearest one that was repeated.", "As the Fermi level rises through the gap, the defect's charge goes from +1 to −1. (+1/−1) lies 0.46 eV above the valence-band top and 0.08 eV below the conduction-band bottom. It takes more than one electron at once, but there the charge 0 lies 0.08 eV higher by a hydrogen-like estimate, so near that a negative U isn't shown.", "Counting from the valence-band top, the study from r²SCAN+rVV10's energies, in HSE06's gap of 0.7 eV, has (+1/−1) at 0.57 eV. That puts (+1/−1) 0.15 eV below HSE06's conduction-band bottom.", "At a charge of −1, it has 6 Se at 3.14 Å, where Pb had 6 Se at 3.07 Å. At a charge of +1, it has 6 Se at 2.78 to 2.88 Å, where Pb had 6 Se at 3.07 Å.", "The defect's own relaxation in DD-RSH-CAM gained 0.01 eV at +1, 0.00 eV at 0 and 0.00 eV at −1.", "The level (+1/−1) lies so near the conduction-band bottom that the charge −1 may not be stable."]}, "run_times": ["HSE06 single point, with a search for lower states, in our DFT code, 2 runs (54 atoms): 208 to 303 s each on 8 vCPUs (AMD EPYC, Intel Xeon).", "HSE06 relaxation, with a search for lower states, in our DFT code, 5 runs (54 atoms): 107 to 2,007 s each on 8 vCPUs (AMD EPYC, Intel Xeon).", "HSE06 band edges of the host in our DFT code (2 atoms): 6 s on 16 vCPUs (AMD EPYC).", "DD-RSH-CAM single point, with a search for lower states, in our DFT code (54 atoms): 393 s on 8 vCPUs (AMD EPYC).", "DD-RSH-CAM relaxation, with a search for lower states, in our DFT code, 4 runs (54 atoms): 129 to 1,042 s each on 8 vCPUs (AMD EPYC, Intel Xeon).", "DD-RSH-CAM band edges of the host in our DFT code (2 atoms): 6 s on 16 vCPUs (AMD EPYC).", "HSE06 single point of a reference in our DFT code, 2 runs (1 atoms): 15 s each on 8 vCPUs (AMD EPYC).", "r²SCAN+rVV10 single point, with a search for lower states, in our DFT code, 3 runs (54 atoms): 60 to 170 s each on 8 vCPUs (AMD EPYC, Intel Xeon).", "r²SCAN+rVV10 single point of a reference in our DFT code, 2 runs (1 atoms): 3 to 4 s each on 8 vCPUs (AMD EPYC)."]}